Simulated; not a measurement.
{"formula": "Mo5Si3", "space_group": "I4/mcm", "property": "phonon spectrum", "method": {"name": "harmonic phonons by finite displacements in r²SCAN", "program": "The DFT code for the forces and phonopy 4.13 for the interpolation, with our own scripts for the force constants and sums", "known_error": "In our tests on crystals that r²SCAN makes metals without moments, the entropy at 298 K was typically 2% from the measured one and at worst 13% too low (13 crystals), the highest optical frequency at Γ, without any longitudinal shift, typically 4% and at worst 14% (14), and the zone's boundary wasn't tested."}, "notes": ["The force constants are from frozen waves at 4 distinct wavevectors, on a superlattice that is at least 9 Å across.", "The electrons are smeared by 0.15 eV, which weakens any anomaly that comes from the Fermi surface.", "On a superlattice under 10 Å across the displacements may be off by 5% or more, since it has few of the long waves on which they rest.", "The sums over the modes are given whether or not the crystal survives to each temperature, and leave out anharmonicity, thermal expansion and the electrons' part.", "The k-points can move a metal's low modes far: in our tests a denser mesh raised one by half in one metal, and made a large imaginary one real in another.", "An instability that the Fermi surface causes between the calculated wavevectors could be missed, as could a weak one to a uniform strain.", "The Debye temperature is that of a Debye spectrum with the same mean frequency, and can lie far from the usual one, which rests on the sound waves.", "The dispersion's lines are in the reciprocal axes of the conventional cell, and run from Γ up to the wave that doubles the primitive cell. A point with * is interpolated, which is least sure for the lowest branches, and can make a real mode imaginary. On a superlattice under 10 Å across, a low mode with * can be off by half or more, as one was in our test of HfVGe.", "Wavevectors q are in the reciprocal axes of the conventional cell."], "structure": {"cell": {"a": 9.644, "c": 4.891}, "sites": [["Mo", "4b", 0, 0.5, 0.25], ["Mo", "16k", 0.077, 0.224, 0], ["Si", "4a", 0, 0, 0.25], ["Si", "8h", 0.1672, 0.6672, 0]], "relaxed_in": "r²SCAN", "starting_structure": "a measured one from the Crystallography Open Database"}, "values": {"has_imaginary_modes": false, "highest_frequency_cm-1": 483, "optical_frequencies_at_gamma_cm-1": [141, 141, 143, 145, 145, 150, 160, 163, 169, 170, 170, 171, 176, 179, 179, 180, 180, 180, 206, 206, 218, 218, 222, 225, 227, 227, 250, 255, 270, 283, 283, 292, 359, 364, 364, 372, 372, 385, 403, 403, 420, 422, 422, 424, 483], "frequencies_at_zone_boundary_cm-1": {"q = (1/2, 1/2, 0)": [84, 87, 89, 89, 140, 147, 152, 153, 156, 159, 160, 163, 165, 165, 170, 173, 174, 177, 183, 185, 187, 196, 199, 201, 207, 211, 224, 225, 235, 251, 255, 271, 276, 286, 292, 362, 368, 371, 372, 373, 374, 384, 408, 413, 421, 425, 428, 481], "q = (0, 0, 1)": [109, 112, 117, 117, 122, 123, 123, 138, 154, 158, 158, 165, 170, 170, 180, 180, 182, 182, 184, 186, 194, 194, 198, 203, 205, 210, 221, 228, 228, 253, 262, 276, 278, 278, 284, 367, 367, 372, 372, 373, 385, 389, 389, 406, 427, 427, 431, 478], "q = (1/2, 0, 1/2)": [124, 124, 128, 128, 144, 144, 145, 145, 155, 155, 161, 161, 165, 165, 176, 176, 181, 181, 185, 185, 188, 188, 197, 197, 204, 204, 218, 218, 260, 260, 276, 276, 286, 286, 367, 367, 375, 375, 383, 383, 386, 386, 396, 396, 419, 419, 424, 424]}, "dispersion_cm-1": {"(ζ, 0, 0)": {"ζ = 0": [0, 0, 0, 141, 141, 143, 145, 145, 150, 160, 163, 169, 170, 170, 171, 176, 179, 179, 180, 180, 180, 206, 206, 218, 218, 222, 225, 227, 227, 250, 255, 270, 283, 283, 292, 359, 364, 364, 372, 372, 385, 403, 403, 420, 422, 422, 424, 483], "ζ = 1/2*": [63, 69, 116, 123, 130, 132, 132, 150, 153, 160, 162, 163, 165, 167, 171, 172, 179, 180, 180, 189, 190, 198, 200, 209, 211, 212, 222, 227, 235, 252, 256, 272, 280, 282, 289, 365, 365, 366, 368, 378, 378, 396, 397, 413, 423, 426, 428, 481], "ζ = 1": [109, 112, 117, 117, 122, 123, 123, 138, 154, 158, 158, 165, 170, 170, 180, 180, 182, 182, 184, 186, 194, 194, 198, 203, 205, 210, 221, 228, 228, 253, 262, 276, 278, 278, 284, 367, 367, 372, 372, 373, 385, 389, 389, 406, 427, 427, 431, 478]}, "(ζ, ζ, 0)": {"ζ = 0": [0, 0, 0, 141, 141, 143, 145, 145, 150, 160, 163, 169, 170, 170, 171, 176, 179, 179, 180, 180, 180, 206, 206, 218, 218, 222, 225, 227, 227, 250, 255, 270, 283, 283, 292, 359, 364, 364, 372, 372, 385, 403, 403, 420, 422, 422, 424, 483], "ζ = 1/4*": [45, 46, 86, 122, 123, 144, 152, 154, 157, 157, 161, 163, 165, 167, 169, 174, 176, 181, 183, 183, 187, 202, 202, 210, 214, 215, 225, 226, 232, 251, 254, 271, 280, 285, 291, 363, 364, 366, 372, 372, 382, 393, 406, 416, 422, 424, 426, 482], "ζ = 1/2": [84, 87, 89, 89, 140, 147, 152, 153, 156, 159, 160, 163, 165, 165, 170, 173, 174, 177, 183, 185, 187, 196, 199, 201, 207, 211, 224, 225, 235, 251, 255, 271, 276, 286, 292, 362, 368, 371, 372, 373, 374, 384, 408, 413, 421, 425, 428, 481]}, "(0, 0, ζ)": {"ζ = 0": [0, 0, 0, 141, 141, 143, 145, 145, 150, 160, 163, 169, 170, 170, 171, 176, 179, 179, 180, 180, 180, 206, 206, 218, 218, 222, 225, 227, 227, 250, 255, 270, 283, 283, 292, 359, 364, 364, 372, 372, 385, 403, 403, 420, 422, 422, 424, 483], "ζ = 1/2*": [112, 112, 138, 142, 142, 143, 149, 149, 149, 150, 161, 161, 168, 168, 171, 176, 177, 177, 181, 187, 190, 199, 199, 203, 209, 209, 211, 217, 254, 263, 273, 276, 287, 287, 368, 371, 371, 378, 378, 386, 388, 388, 390, 398, 416, 424, 424, 425], "ζ = 1": [109, 112, 117, 117, 122, 123, 123, 138, 154, 158, 158, 165, 170, 170, 180, 180, 182, 182, 184, 186, 194, 194, 198, 203, 205, 210, 221, 228, 228, 253, 262, 276, 278, 278, 284, 367, 367, 372, 372, 373, 385, 389, 389, 406, 427, 427, 431, 478]}}, "density_of_states": {"bin_width_cm-1": 25, "percent_of_modes": [0, 0, 1, 1, 4, 10, 16, 15, 11, 2, 5, 7, 0, 0, 9, 8, 7, 3, 1, 1]}, "mean_frequency_cm-1": 246, "mean_frequency_by_element_cm-1": {"Mo": 189, "Si": 339}, "debye_temperature_of_the_mean_frequency_K": 471, "widest_gap_cm-1": 0, "zero_point_energy_meV_per_atom": 45.7, "vibrational_free_energy_meV_per_atom": {"50 K": 46, "100 K": 44, "200 K": 32, "298 K": 11, "600 K": -94, "1000 K": -291}, "vibrational_entropy_J_per_K_mol_atoms": {"50 K": 1.0, "100 K": 5.8, "200 K": 16.4, "298 K": 24.6, "600 K": 40.9, "1000 K": 53.3}, "isochoric_heat_capacity_J_per_K_mol_atoms": {"50 K": 3.2, "100 K": 11.0, "200 K": 19.1, "298 K": 21.9, "600 K": 24.1, "1000 K": 24.6}, "isochoric_specific_heat_at_298_K_J_per_g_K": 0.311, "mean_on_site_force_constant_N_per_m": {"Mo": 225, "Si": 204}, "rms_displacement_along_one_axis_at_298_K_Å": {"Mo": 0.056, "Si": 0.064}, "rms_displacement_along_one_axis_at_0_K_Å": {"Mo": 0.032, "Si": 0.045}, "rms_displacement_by_axis_at_298_K_Å": {"Mo": {"c": 0.056, "perpendicular to c": 0.055}, "Si": {"c": 0.072, "perpendicular to c": 0.059}}}, "measured": ["Measured: Debye temperature 619 K (tetragonal W5Si3 type, calorimetric, heat capacity).", "Measured: Debye temperature 521 K.", "Measured: heat capacity 43.095 cal/(mol K) (298 K).", "Measured: heat capacity 43.095 cal/(mol K), or 22.539 J/(K·mol of atoms) (298 K).", "Measured: standard entropy 208 J/(mol K) (298 K).", "Measured: standard entropy 49.556 cal/(mol K) (298 K).", "Measured: standard entropy 207.9 J/(mol K) (tetragonal, 298 K)."], "ground_state": {"method": "r²SCAN", "program": "dft", "energy_above_hull_meV_per_atom": 0, "magnetic_order": "none"}, "notes_on_the_results": {"notes": ["The zone's boundary is listed only where a wave doubles the cell. The softest mode there has 88% of its kinetic energy on Mo and 12% on Si, and moves the atoms mostly along c.", "The spectrum has no gap wider than 6 cm⁻¹."]}, "run_times": {"this_property": ["r²SCAN single point (16 atoms, 192 k-points): 11 s on 4 vCPUs (AMD EPYC).", "r²SCAN single point, 33 runs: from 14 s (16 atoms, 192 k-points) to 3.0 min (32 atoms, 96 k-points) on 16 vCPUs, summing to 27 min.", "phonopy, phonon spectrum and thermal properties from given force constants (16 atoms): 2 s on 4 vCPUs (AMD EPYC).", "phonopy, phonon density of states from given force constants (16 atoms): 1 s on 4 vCPUs (AMD EPYC).", "phonopy, phonon dispersion from given force constants (16 atoms): 1 s on 4 vCPUs (AMD EPYC).", "Together these used 7.3 vCPU-hours."]}}